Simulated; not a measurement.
{"formula": "Ga2Te3", "space_group": "Cc", "property": "self-trapping of a carrier as a small polaron", "of": {"carrier": "hole"}, "method": {"name": "r²SCAN+rVV10 supercell at one k-point, searched from several distortions in PBEsol, with the carrier's self-interaction avoided by taking its energy from an orbital of the distorted, neutral cell and its forces from a run with a twentieth of it", "program": "VASP 6.6.1, with our DFT code for the permittivities", "known_error": "In 34 cases in oxides and halides, of which only three were free holes, it agreed with measurement on whether a carrier traps itself."}, "notes": ["A starting distortion around a single atom was calculated for Te, and for no other element.", "Only a few of the crystal's bonds and sites were distorted, so a trap elsewhere isn't ruled out.", "The values leave out spin–orbit coupling.", "The remaining notes are on the crystal's structure and ground state.", "Without spin–orbit coupling, a narrow gap in r²SCAN+rVV10 of a compound of Sb, Te, Hg or Tl can be too wide as well as too narrow.", "With spin–orbit coupling a gap in r²SCAN+rVV10 is usually too narrow, so it needn't be nearer the real one than the gap without."], "values": {"trapping_energy_eV": 0.0}, "structure": {"cell": {"a": 7.231, "b": 12.634, "c": 7.21, "beta": 108.83}, "sites": [["Ga", "4a", 0, 0.0866, 0], ["Ga", "4a", 0.0283, 0.2497, 0.5032], ["Te", "4a", 0.1275, 0.4176, 0.3581], ["Te", "4a", 0.1384, 0.2637, 0.8915], ["Te", "4a", 0.1697, 0.0772, 0.3873]], "relaxed_in": "r²SCAN+rVV10", "starting_structure": "a calculated one from the Materials Project"}, "ground_state": {"method": "r²SCAN+rVV10", "program": "our DFT code", "energy_above_hull_meV_per_atom": 0, "magnetic_order": "none"}, "notes_on_the_results": {"notes": ["The supercell has 50 atoms, and its images lie 11.7 Å apart. In that cell, at one mean-value k-point, away from Γ, VASP relaxed five starting distortions with PBEsol, in which none bound the hole, and then the likeliest of them with r²SCAN+rVV10. In r²SCAN+rVV10, at that k-point, the undistorted cell's highest filled orbital is 91% on Te and 9% on Ga, counting only what lies within spheres about the atoms.", "No self-trapped hole was found. From the likeliest starting structure it spread too far to count as localised in both functionals, even when the forces that it exerts on the atoms were artificially increased. So the trapping energy is given as 0. A large polaron, wider than the cell, isn't ruled out."]}, "run_times": {"this_property": ["Our DFT code, r²SCAN single point, 2 runs (10 atoms): 14 s (36 k-points) and 27 s (5×5×5 k-mesh) on 4 vCPUs (AMD EPYC).", "Our DFT code, r²SCAN single point with band energies (10 atoms, 36 k-points, bands at 79 k-points): 18 s on 16 vCPUs (AMD EPYC).", "Our DFT code, r²SCAN single point with band energies, 2 runs (10 atoms, 36 k-points): 24 s (bands at 30 k-points) and 26 s (bands at 46 k-points) on 4 vCPUs (AMD EPYC).", "Our DFT code, r²SCAN DFPT Γ-point phonons, permittivity and Born charges with their ground state (10 atoms, 80 k-points, 6×6×6 k-mesh for the density and further k-points of its own for the field's response): 3.9 min on 16 vCPUs (AMD EPYC)."]}}